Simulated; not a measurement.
{"formula": "V6CrMn", "space_group": "Amm2", "property": "magnetocrystalline anisotropy and orbital moments", "method": {"name": "r²SCAN with spin–orbit coupling, in the projected form, by second variation, summed by tetrahedra, without the spins' canting", "program": "dft", "known_error": "On 20 ferromagnetic metals in our tests, given their measured structures and orders, it had the measured easy direction for 16 and the anisotropy constant within a factor of two for 10, but another order can reverse its sign. r²SCAN has no unique form for spins that can tilt. On 60 random magnets with small cells, in the DFT code but with smearing, older PAW data and coarser k-meshes, the spin–orbit part in its multicollinear form, which we trust less, differed from the projected form's by a median of 21%, and had the other sign for 6."}, "notes": ["In the calculated order, spins are opposed in all of the Cr–V4 pairs at 2.54 Å and in all of the Mn–V3 pairs at 2.55 Å. An element's sites are numbered as they come in the structure. The real crystal's pattern can be another.", "The anisotropy is for 0 K, and includes the dipolar energy. We haven't tested the orbital moments against measurements.", "The remaining notes are on the crystal's structure and ground state.", "r²SCAN can give a metal moments that are too large, or that the real one lacks, and can choose the wrong order."], "structure": {"cell": {"a": 4.175, "b": 5.946, "c": 8.347}, "sites": [["V", "2a", 0, 0, 0], ["V", "2b", 0.5, 0, 0.2304], ["V", "4d", 0, 0.2458, 0.7406], ["V", "4e", 0.5, 0.2448, 0.4893], ["Cr", "2a", 0, 0, 0.4893], ["Mn", "2b", 0.5, 0, 0.7401]], "relaxed_in": "r²SCAN", "starting_structure": "a calculated one from the Alexandria database"}, "values": {"anisotropy_constant_MJ_per_m3": 0.035, "anisotropy_energy_meV_per_magnetic_atom": 0.0037, "easy_axis": "c", "hard_axis": "b", "direction_is_clear_of_the_k_point_error": true, "spin_magnetisation_T": 0.19, "orbital_moments_μB": {"spins along c": {"V1": -0.01, "V2": -0.005, "V3": -0.018, "V4": -0.017, "Cr": -0.005, "Mn": 0.01}, "spins along a": {"V1": -0.009, "V2": -0.004, "V3": -0.016, "V4": -0.018, "Cr": -0.006, "Mn": 0.011}}}, "ground_state": {"method": "r²SCAN", "program": "dft", "energy_above_hull_meV_per_atom": null, "magnetic_order": "ferrimagnetic"}, "notes_on_the_results": {"notes": ["Spin–orbit coupling is added to the collinear state by second variation. In r²SCAN the spin moments within atomic spheres are V1 0.41, V2 0.05, V3 0.96, V4 0.97, Cr −1.45, Mn −1.98 μB. The magnetic atoms are taken to be those of V3, V4, Cr and Mn.", "The easiest direction is c. Spins along a cost 0.0037 meV per magnetic atom more, and along b, the hardest, 0.0145. The barrier between the first two is K = 0.0346 MJ/m³, to within about 0.0103 from the k-points and how they are summed.", "In meV per magnetic atom, the energy along a less that along c is made of +0.0050 from spin–orbit coupling in second variation with smearing, −0.0008 from removing the smearing and −0.0005 from the dipolar fields between the atoms (without a sample's shape). Half the change in each element's spin–orbit energy is V +0.0012, Cr +0.0016, Mn +0.0022. That splits what two elements cause together equally between them, and would add up to the first part if second order were exact.", "Orbital moments are means over a site's atoms, projected on orthogonalised (Löwdin) atomic orbitals, in second variation, and positive where parallel to the atom's spin.", "The anisotropy field 2|K|/M would be 0.46 T and the hardness 1.09, but no field, magnetic hardness or energy product is given as a value where μ₀M is under 0.2 T.", "The dipolar part is summed over the spin density of the run without spin–orbit coupling. It leaves out each atom's field on itself, taking an atom to be all the points that lie nearest to it.", "In its projected form, r²SCAN sees the spin density only along the direction that is being tested, so a tilt of the spins away from that direction has no exchange field. Symmetry lets the spins cant when they lie along some of these directions. The projected form leaves out the energy of that canting, which can exceed the whole anisotropy, and reverse its sign.", "The finest k-mesh has 4,096 points. The directions' energies are summed on it by tetrahedra, which have no smearing but converge more slowly with the k-mesh. The density, the spin and orbital moments and the elements' shares have a Gaussian smearing of 0.1 eV. The PAW data and the cutoff, of 528 eV, are the defaults of the DFT code.", "The remaining notes are on the crystal's structure and ground state.", "The energy above the hull isn't given."]}, "run_times": {"this_property": ["r²SCAN single point (8 atoms, 512 k-points, spin-polarised): 2.0 min on 4 vCPUs (Intel Xeon).", "NumPy and SciPy, dipolar sum over the spin density: 6 s on 4 vCPUs (Intel Xeon).", "r²SCAN single point with force-theorem magnetic anisotropy, continued from the converged state (8 atoms, 512 k-points, 4,096-point k-mesh for the non-self-consistent bands, spin-polarised): 15 min on 4 vCPUs (Intel Xeon).", "Together these used 67 vCPU-minutes."]}}